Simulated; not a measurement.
{"formula": "BaPd3In5", "space_group": "Cmcm", "property": "Bader charges", "method": {"name": "r²SCAN, with Bader's analysis of the density", "program": "our DFT code", "known_error": "In our tests on over 100 crystals, our DFT code's and VASP's mean charges of an element differed by 0.01 e in the median, and by about 0.3 e at most, in perchlorates, where our DFT code's match a calculation with all the electrons."}, "notes": ["Sites are numbered by element in the order of the structure's list, and are given only where an element's atoms differ by 0.05 e or more.", "A Bader charge is not an oxidation state: in a salt it's usually smaller, and in an alloy it also counts how the atoms share the space.", "Our own script averages the atoms' charges, and gives any maximum of the density on a bond between two like atoms of a non-metal or metalloid to those atoms.", "Electrons between the atoms, as in an electride, count as an atom's unless the density has a maximum there."], "structure": {"cell": {"a": 4.427, "b": 13.92, "c": 14.04}, "sites": [["Ba", "4c", 0, 0.1657, 0.25], ["Pd", "4c", 0, 0.8734, 0.25], ["Pd", "8f", 0, 0.3923, 0.5352], ["In", "4a", 0, 0, 0], ["In", "8f", 0, 0.2047, 0.5682], ["In", "8f", 0, 0.4475, 0.1507]], "relaxed_in": "r²SCAN", "starting_structure": "a calculated one from the Alexandria database"}, "values": {"mean_charges_e": {"Ba": 1.36, "Pd": -0.91, "In": 0.27}, "charges_of_unlike_sites_e": {"In1": 0.38, "In2": 0.25, "In3": 0.24}, "mean_basin_volumes_Å3": {"Ba": 30.2, "Pd": 24.5, "In": 22.5}}, "ground_state": {"method": "r²SCAN", "program": "our DFT code", "energy_above_hull_meV_per_atom": 53, "magnetic_order": "none"}, "run_times": {"this_property": ["Our DFT code, r²SCAN single point with Bader charges (18 atoms, 216 k-points): 54 s on 16 vCPUs (Intel Xeon)."]}}